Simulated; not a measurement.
{"material": "amorphous Ti₀.₆Ta₀.₄O₂.₂ on GaN", "family": "amorphous insulators on GaN and silicon carbide", "design": {"channel": "GaN", "host": "Ti", "guest": "Ta", "share": 0.4, "nitrogen": 0}, "what": "one cell of amorphous Ti₀.₆Ta₀.₄O₂.₂", "formula": "Ta12Ti18O66", "method": "Quenched from the melt with the learned potential PET-MAD, which also gave the vibrations, and relaxed with its cell in r²SCAN (our DFT code). The gap with vibrations is from one snapshot, so its difference from the gap at rest is noisy. A gap is at Γ. It passes over one filled level for every 20 anions, and up to as many empty ones that are spread over fewer than ten atoms. The optical permittivity is from r²SCAN in VASP.", "check_against_measurements": {"summary": "Barriers for holes were compared with 18 photoemission values from three groups, mostly of simple oxides on GaN. A change of insulator within one group's values was 0.63 eV off, against 1.03 eV for predicting no change, but among the metal oxides alone it was hardly better than predicting no change. Barriers for electrons failed the same check (1.6 eV off, no better than no change), and oxynitrides, the interface's own dipole and the other properties are unchecked.", "properties": {"barrier for holes": {"bar": "missed, with an error in a change of 0.63 eV, where 0.5 was allowed and predicting no change gives 1.03", "least_change_taken_as_resolved": "0.65 eV"}}, "failed": {"barrier for electrons": "an error in a change of 1.63 eV, against a bar of 0.50 and 1.60 for predicting no change"}}, "known_limit": "Against 12 measured cases on GaN and SiC, ten of this method's conduction edges were within about 0.8 eV, as often high as low. MgO's was about 3 eV too low, and that of an oxide of Al and Ti 1.5 eV too high. So a change in the barrier for electrons between insulators was no better than predicting none.", "caveats": ["By our own rule, a cell is partly crystallised if its cations' strongest Bragg peak is over half a perfect crystal's. Glassy ones have 0.15 to 0.4 of it, and some lie between.", "The hybrid's gaps of these glasses can miss those of real films by about 2 eV either way. Silica's is 9.9 eV against a measured 8.9 (Afanas'ev and Stesmans, 2000), and MgO's barriers on GaN are 2.3 eV for holes and 0.1 for electrons, against a measured 1.2 and 2.8 (Supardan and colleagues, 2019)."], "quench_ps": 14.7, "partly_crystallised": false, "density_g_cm3": 4.954, "optical_permittivity_zz": 4.232, "gap_ev": {"r2scan": 3.457, "hse06": 4.654, "dielectric_dependent_pbe0": 5.289, "dielectric_dependent_pbe0_with_vibrations": 4.95}, "cations": {"Ta": {"anions_around": 5.417, "median_bond_angstrom": 1.927}, "Ti": {"anions_around": 5.278, "median_bond_angstrom": 1.909}}, "largest_force_left_ev_angstrom": 0.046, "structure_from_learned_potential": {"lattice_angstrom": [[11.108, 0.0, 0.0], [0.0, 11.108, 0.0], [0.0, 0.0, 11.108]], "sites_fractional": [["Ta", 0.0896, 0.8853, 0.7154], ["O", 0.7068, 0.3478, 0.1767], ["Ta", 0.8994, 0.2949, 0.9559], ["O", 0.6929, 0.3802, 0.4146], ["O", 0.757, 0.4198, 0.6602], ["O", 0.7381, 0.3046, 0.9062], ["Ta", 0.7978, 0.8485, 0.2625], ["Ta", 0.6987, 0.7812, 0.5675], ["Ti", 0.1216, 0.1817, 0.7761], ["Ti", 0.1058, 0.7183, 0.2018], ["Ti", 0.5624, 0.3808, 0.1211], ["Ti", 0.5991, 0.0825, 0.6471], ["Ti", 0.1782, 0.191, 0.5213], ["O", 0.5876, 0.0134, 0.0479], ["O", 0.8281, 0.0103, 0.2218], ["O", 0.0457, 0.1487, 0.6129], ["O", 0.2469, 0.7324, 0.123], ["O", 0.4449, 0.1897, 0.2626], ["Ta", 0.9393, 0.1356, 0.1859], ["O", 0.1032, 0.581, 0.5698], ["O", 0.5589, 0.8038, 0.6649], ["O", 0.0605, 0.7313, 0.7703], ["O", 0.7815, 0.5977, 0.9208], ["O", 0.8297, 0.1473, 0.0351], ["O", 0.5837, 0.5136, 0.0348], ["O", 0.4732, 0.7764, 0.1016], ["Ti", 0.4507, 0.0937, 0.1286], ["O", 0.6012, 0.6584, 0.4883], ["O", 0.935, 0.0094, 0.4453], ["Ti", 0.4126, 0.0631, 0.3968], ["O", 0.4736, 0.4239, 0.2594], ["O", 0.3081, 0.1228, 0.0557], ["O", 0.2624, 0.46, 0.7072], ["O", 0.4044, 0.9699, 0.2397], ["O", 0.6345, 0.8717, 0.2498], ["Ti", 0.6678, 0.1545, 0.9554], ["O", 0.4069, 0.602, 0.8903], ["O", 0.1961, 0.2853, 0.8898], ["O", 0.459, 0.0136, 0.6866], ["O", 0.2218, 0.3038, 0.2226], ["Ti", 0.8086, 0.4065, 0.3043], ["O", 0.8101, 0.6991, 0.6635], ["O", 0.4136, 0.6787, 0.3259], ["O", 0.9258, 0.4441, 0.0242], ["Ta", 0.3127, 0.464, 0.8848], ["O", 0.1612, 0.5412, 0.8951], ["O", 0.9316, 0.9548, 0.7011], ["Ta", 0.3438, 0.3402, 0.3278], ["O", 0.0691, 0.049, 0.2431], ["O", 0.5372, 0.2303, 0.0378], ["Ti", 0.8652, 0.5993, 0.0725], ["O", 0.5484, 0.0734, 0.4673], ["O", 0.1239, 0.0284, 0.8191], ["O", 0.2106, 0.06, 0.4252], ["O", 0.487, 0.4414, 0.5547], ["O", 0.7886, 0.7899, 0.4227], ["O", 0.9849, 0.8236, 0.2822], ["Ti", 0.6131, 0.8465, 0.0744], ["O", 0.2974, 0.4822, 0.416], ["O", 0.2567, 0.2184, 0.6685], ["O", 0.7594, 0.1836, 0.5832], ["O", 0.0391, 0.2223, 0.0637], ["Ti", 0.2201, 0.2589, 0.0539], ["O", 0.264, 0.8625, 0.732], ["Ti", 0.1023, 0.5703, 0.7438], ["Ti", 0.8757, 0.0566, 0.5847], ["O", 0.0035, 0.68, 0.0784], ["O", 0.3541, 0.2312, 0.4642], ["Ta", 0.7896, 0.5572, 0.7557], ["O", 0.112, 0.5829, 0.2902], ["O", 0.4353, 0.356, 0.808], ["Ta", 0.0907, 0.9348, 0.3824], ["O", 0.8211, 0.5518, 0.222], ["Ta", 0.4439, 0.5929, 0.4714], ["Ta", 0.3993, 0.8593, 0.6335], ["O", 0.3815, 0.9113, 0.4778], ["O", 0.7786, 0.766, 0.112], ["Ti", 0.5717, 0.6237, 0.9103], ["O", 0.9049, 0.2624, 0.2841], ["O", 0.9575, 0.5037, 0.7604], ["O", 0.6168, 0.5709, 0.7635], ["O", 0.6564, 0.0917, 0.8115], ["O", 0.9729, 0.2511, 0.814], ["O", 0.1308, 0.3248, 0.4457], ["Ti", 0.3626, 0.7942, 0.2232], ["O", 0.6207, 0.7782, 0.9248], ["O", 0.3315, 0.3875, 0.0393], ["O", 0.7228, 0.9559, 0.5903], ["Ti", 0.3878, 0.3444, 0.6592], ["Ti", 0.6692, 0.3259, 0.5656], ["Ta", 0.0916, 0.4927, 0.4316], ["O", 0.3686, 0.6847, 0.5829], ["O", 0.1045, 0.8737, 0.5465], ["O", 0.2062, 0.8306, 0.3156], ["O", 0.9297, 0.4648, 0.4172], ["O", 0.5404, 0.2397, 0.6381]]}, "structure_after_r2scan": {"lattice_angstrom": [[10.99, 0.011, -0.091], [0.011, 11.13, -0.388], [-0.091, -0.388, 11.218]], "sites_fractional": [["Ta", 0.0892, 0.8933, 0.703], ["O", 0.686, 0.348, 0.1881], ["Ta", 0.8906, 0.2856, 0.9521], ["O", 0.694, 0.3745, 0.4257], ["O", 0.7523, 0.4231, 0.6729], ["O", 0.728, 0.2985, 0.9029], ["Ta", 0.8111, 0.8659, 0.2821], ["Ta", 0.7005, 0.7728, 0.5663], ["Ti", 0.117, 0.1921, 0.7659], ["Ti", 0.1158, 0.7061, 0.209], ["Ti", 0.5431, 0.3864, 0.1324], ["Ti", 0.5947, 0.0854, 0.642], ["Ti", 0.1827, 0.1882, 0.5176], ["O", 0.582, 0.0166, 0.0466], ["O", 0.8669, 0.9864, 0.1721], ["O", 0.0446, 0.1456, 0.5948], ["O", 0.2619, 0.7167, 0.1355], ["O", 0.438, 0.1942, 0.2574], ["Ta", 0.9532, 0.1288, 0.1741], ["O", 0.0996, 0.5735, 0.5818], ["O", 0.5535, 0.8097, 0.6519], ["O", 0.0685, 0.7497, 0.7736], ["O", 0.776, 0.5916, 0.9383], ["O", 0.8195, 0.149, 0.0289], ["O", 0.5797, 0.5146, 0.0554], ["O", 0.4981, 0.7728, 0.1271], ["Ti", 0.4441, 0.0931, 0.12], ["O", 0.6128, 0.6393, 0.4904], ["O", 0.9069, 0.9921, 0.4207], ["Ti", 0.4217, 0.0624, 0.3889], ["O", 0.4642, 0.428, 0.2875], ["O", 0.3032, 0.1242, 0.039], ["O", 0.2667, 0.4749, 0.7193], ["O", 0.4015, 0.9748, 0.2231], ["O", 0.6582, 0.9267, 0.2609], ["Ti", 0.6554, 0.1557, 0.9541], ["O", 0.4092, 0.6133, 0.9167], ["O", 0.1921, 0.2964, 0.8853], ["O", 0.4443, 0.0204, 0.6355], ["O", 0.2128, 0.3066, 0.2112], ["Ti", 0.8035, 0.3961, 0.3091], ["O", 0.8026, 0.7018, 0.6765], ["O", 0.4275, 0.6659, 0.3176], ["O", 0.9178, 0.4311, 0.034], ["Ta", 0.3149, 0.4769, 0.8981], ["O", 0.162, 0.557, 0.9052], ["O", 0.9278, 0.964, 0.6889], ["Ta", 0.3295, 0.329, 0.331], ["O", 0.0787, 0.0665, 0.2685], ["O", 0.5277, 0.2333, 0.0373], ["Ti", 0.8593, 0.5897, 0.0919], ["O", 0.5607, 0.0872, 0.4501], ["O", 0.1304, 0.0396, 0.8034], ["O", 0.2293, 0.0392, 0.4479], ["O", 0.4942, 0.4383, 0.5616], ["O", 0.7881, 0.7807, 0.4239], ["O", 0.9947, 0.8199, 0.2775], ["Ti", 0.6256, 0.8575, 0.0949], ["O", 0.2933, 0.4768, 0.4282], ["O", 0.2513, 0.2371, 0.664], ["O", 0.7544, 0.1819, 0.5896], ["O", 0.0412, 0.2074, 0.049], ["Ti", 0.2197, 0.2621, 0.044], ["O", 0.2629, 0.8701, 0.6851], ["Ti", 0.1036, 0.5834, 0.7556], ["Ti", 0.863, 0.0512, 0.5722], ["O", 0.004, 0.6612, 0.0918], ["O", 0.3545, 0.2252, 0.4596], ["Ta", 0.7832, 0.5646, 0.7685], ["O", 0.114, 0.5854, 0.3086], ["O", 0.439, 0.3708, 0.8162], ["Ta", 0.0912, 0.9366, 0.3818], ["O", 0.8224, 0.5386, 0.2355], ["Ta", 0.4555, 0.5719, 0.4483], ["Ta", 0.4008, 0.855, 0.5895], ["O", 0.4168, 0.8876, 0.4277], ["O", 0.7727, 0.7551, 0.1476], ["Ti", 0.5785, 0.6292, 0.9368], ["O", 0.8889, 0.249, 0.2718], ["O", 0.9559, 0.5222, 0.7724], ["O", 0.6096, 0.5832, 0.7822], ["O", 0.6315, 0.0864, 0.8068], ["O", 0.9646, 0.2495, 0.805], ["O", 0.1421, 0.3158, 0.4304], ["Ti", 0.3731, 0.793, 0.2385], ["O", 0.6344, 0.783, 0.9451], ["O", 0.3348, 0.3938, 0.0435], ["O", 0.7164, 0.9551, 0.5834], ["Ti", 0.3902, 0.3589, 0.667], ["Ti", 0.6611, 0.3288, 0.5716], ["Ta", 0.0958, 0.4884, 0.4377], ["O", 0.3743, 0.6795, 0.5506], ["O", 0.081, 0.8682, 0.5328], ["O", 0.2109, 0.8316, 0.3166], ["O", 0.9349, 0.4487, 0.4183], ["O", 0.5355, 0.2425, 0.6432]]}, "run_times": ["r²SCAN and HSE06 on the channel's crystal in our DFT code (4 atoms): 11 s on 16 vCPUs (Intel Xeon).", "melt, quench and vibrations of the glass with PET-MAD, 6 runs (96 atoms): 2,387 to 5,076 s each on 4 vCPUs (AMD EPYC).", "r²SCAN relaxation of the glass in our DFT code, 6 runs (96 atoms): 138 to 1,057 s each on 16 vCPUs (AMD EPYC, Intel Xeon).", "levels of the glass in our DFT code, once with HSE06 and twice with dielectric-dependent PBE0, 6 runs (96 atoms): 223 to 655 s each on 16 vCPUs (AMD EPYC, Intel Xeon).", "melt and quench of the insulator on the channel with PET-MAD, 10 runs (289 atoms): 790 to 1,932 s each on 16 vCPUs (AMD EPYC, Intel Xeon).", "r²SCAN relaxation of the stack in our DFT code, 10 runs (379 atoms): 419 to 1,369 s each on 16 vCPUs (AMD EPYC, Intel Xeon)."]}